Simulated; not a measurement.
{"formula": "BaB2Se4", "space_group": "Cc", "property": "point defect", "of": {"defect": "Br on Se's site", "site": ["Se", "4a", 0.105, 0.2191, 0.5301]}, "method": {"name": "r²SCAN+rVV10 supercell at one k-point, searched from several starting structures in PBEsol, corrected for its size, and set against HSE06's band edges", "program": "VASP 6.6.1, with our DFT code for the band edges and the permittivity, and pydefect 0.10.1 for the correction"}, "notes": ["Charges from +1 to −1 were calculated, in a supercell of 56 atoms whose images lie 11.7 Å apart. There, at one mean-value k-point, away from Γ, VASP relaxed twelve defect structures with PBEsol, and then, with r²SCAN+rVV10, the best at each charge that the defect held. A relaxation stops, often at its first step in the second functional, once it is predicted to gain under 4 meV more in the first or 8 meV in the second, and that gain is counted. One that runs out of steps may have up to 50 meV left. The size correction (after Kumagai and Oba) uses a static permittivity of 9.0 to 10.7 by axis. Of three sites it is on the one that is lowest at a charge of +1, by 0.67 and 0.72 eV in PBEsol. Its other charges were started only there, and on another site its levels may differ. Of the four sites that Se has, only three were calculated.", "Br₂ is taken as no richer than at 1000 K and 1 bar, and all else is at 0 K.", "The remaining notes are on the crystal's structure and ground state.", "The gap in r²SCAN+rVV10 is typically 20 to 30% too narrow, by our tests."], "caution": "Some of these results are doubtful; see the notes after them.", "structure": {"cell": {"a": 6.927, "b": 16.517, "c": 6.38, "beta": 112.34}, "sites": [["Ba", "4a", 0, 0.1556, 0], ["B", "4a", 0.0821, 0.4798, 0.9101], ["B", "4a", 0.3109, 0.1352, 0.588], ["Se", "4a", 0.105, 0.2191, 0.5301], ["Se", "4a", 0.2712, 0.4854, 0.7311], ["Se", "4a", 0.3088, 0.0475, 0.7906], ["Se", "4a", 0.4904, 0.1399, 0.4133]], "relaxed_in": "r²SCAN+rVV10", "starting_structure": "a guess, made by putting other elements into another crystal's structure, and relaxing or resizing it with learned potentials"}, "values": {"host_band_gap_eV": 2.92, "stable_charges": [1, 0, -1], "transition_levels": [{"charges": "+1/0", "above_valence_band_eV": 2.17, "below_conduction_band_eV": 0.76}, {"charges": "0/-1", "above_valence_band_eV": 2.75, "below_conduction_band_eV": 0.17}], "formation_energy_with_fermi_level_at_valence_band_top_eV": {"+1": 0.13, "0": 2.29, "-1": 5.05}, "formation_energy_with_fermi_level_in_mid_gap_eV": 1.59, "growth_for_these_energies": {"favours_the_defect": "most", "chemical_potentials_from_elements_at_0_K_eV": {"Br": -1.39, "Se": -0.12}, "in_equilibrium_with": ["solid BSe from our own calculations", "solid BaBr₂ from the Materials Project"]}, "unpaired_electrons": {"+1": 0, "0": 1, "-1": 0}, "capture_of_a_carrier": {"charge_before": 0, "captures": "hole", "zero_phonon_line_eV": 2.17, "relaxation_energy_eV": 0.92, "mean_phonon_energy_meV": 41, "huang_rhys_factor": null, "classical_barrier_to_nonradiative_capture_eV": 0.42, "emission_peak_if_radiative_eV": 1.25, "emission_width_at_300_K_eV": 0.56}}, "ground_state": {"method": "r²SCAN+rVV10", "program": "our DFT code", "energy_above_hull_meV_per_atom": 0, "magnetic_order": "none"}, "notes_on_the_results": {"notes": ["Aligned by the mean electrostatic potential, HSE06's valence-band top lies 0.29 eV below r²SCAN+rVV10's, and its conduction-band bottom 0.24 eV above r²SCAN+rVV10's, whose gap is 2.39 eV with the supercell's settings. Unless it is said below, a deep level stays put while those edges move, so its depth changes by that edge's shift.", "At a charge of +1, it has 1 B at 1.99 Å, where Se had 1 B at 1.92 Å. At a charge of 0, with one unpaired electron and 61% of the atoms' spin on one B, it has 1 B at 2.05 Å, where Se had 1 B at 1.92 Å. At a charge of −1, it has 1 B at 2.24 Å, where Se had 1 B at 1.92 Å, and lies 0.3 Å off the site.", "At a charge of 0 the defect can capture a hole from the valence-band top, which frees 2.17 eV. The atoms then move, by 7.1 amu^½ Å in mass-weighted distance, and give 0.92 eV to phonons, so the emission peaks at 1.25 eV. Of that relaxation, 0.14 eV is the correction for the cell's size, mostly for the ions' polarisation beyond it. The motion and its forces are only those within the cell. By the forces that set off that motion, the phonons' mean energy is 41 meV, and so the Huang–Rhys factor is 22. That makes the band 0.46 eV wide at half its height in the cold, and 0.56 eV at 300 K. The two states' parabolas cross 0.42 eV up, which is the classical barrier to capture without light. Any error in HSE06's gap passes into these energies. Stiff modes rule the phonons' mean energy, and far softer ones the atoms' motion, so that Huang–Rhys factor can't be trusted. In our tests in GaN, this method's emission peaks were 0.15 to 0.9 eV too low.", "The level (0/−1) lies inside r²SCAN's own conduction band, and would leave the gap if it moved with that edge to HSE06's. Only the nearest neighbours are listed, so longer bonds may be left out. HSE06 often makes so wide a gap too narrow, by a few tenths of an eV or, in the widest, by over 2 eV, so levels may lie further from one edge or both than is given, and one just inside the true gap may be missed. The edges' error also passes into the formation energies of charged states, and of those with a shallow or localised carrier."], "on_the_method": {"known_error": "Twenty donors' levels were 0.15 eV from measured ones on average, but the seven deeper than 0.1 eV were 0.4 off and the worst 1.4; formation energies were 0.5 eV off for Schottky and Frenkel pairs, nearly all in halides, and a like calculation of neutral oxygen vacancies was 0.8 eV off."}}, "run_times": {"this_property": ["Our DFT code, r²SCAN single point, 2 runs (14 atoms): 16 s (32 k-points) and 33 s (120 k-points) on 4 vCPUs (AMD EPYC).", "Our DFT code, r²SCAN single point with band energies (14 atoms, 32 k-points, bands at 80 k-points): 21 s on 16 vCPUs (AMD EPYC).", "Our DFT code, r²SCAN single point with band energies, 2 runs (14 atoms, 32 k-points): 22 s (bands at 15 k-points) and 26 s (bands at 25 k-points) on 4 vCPUs (AMD EPYC).", "Our DFT code, HSE06 single point with band energies (14 atoms, 32 k-points, bands at 3 k-points): 2.9 min on 16 vCPUs (AMD EPYC).", "Our DFT code, r²SCAN single point with band energies (14 atoms, 60 k-points, bands at 4 k-points): 22 s on 4 vCPUs (AMD EPYC).", "Our DFT code, r²SCAN DFPT Γ-point phonons, permittivity and Born charges with their ground state (14 atoms, 48 k-points, further k-points of its own for the field's response): 75 s on 16 vCPUs (AMD EPYC).", "pydefect, finite-size charge corrections, 16 runs: 2 to 3 s each on 4 vCPUs, summing to 33 s.", "Its runs, timed or not, include those on the perfect crystal, and any on an element, but not those behind its hull of competing phases."]}}